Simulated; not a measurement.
{"formula": "Cs2ZnCl4", "space_group": "Pnma", "property": "infrared spectrum", "method": {"name": "r²SCAN+rVV10, from the harmonic vibrations at Γ and the Born charges, with the response to a field in r²SCAN", "program": "dft", "known_error": "In our tests of r²SCAN on 200 measured infrared and Raman lines of 41 crystals, half of the frequencies were within 1.6% and nine in ten within 7%, soft ones worst, but no intensity was compared with a measurement."}, "notes": ["By symmetry, the optical modes are 13Ag + 8B1g + 13B2g + 8B3g, seen in Raman spectra alone; 12B1u + 7B2u + 12B3u, seen in infrared spectra alone; and 8Au, seen in neither.", "Only a few kinds of bond are examined in naming a mode's motion, so it may also stretch others.", "The lines are at their harmonic, transverse frequencies. Stability away from Γ wasn't calculated. Intensities are areas, averaged over directions and for a mole of the formula as it's written. A relative one has the largest as 100, and is null where symmetry forbids the line. Brackets give the direction of the field that is absorbed. Only the main shares of the kinetic energy are given.", "The remaining notes are on the crystal's structure and ground state.", "The gap of a halide in r²SCAN+rVV10 is typically 25 to 35% too narrow, by our tests."], "caution": "The crystal's structure or ground state is in some doubt; see the notes after the results.", "values": {"infrared_active_lines": 31, "strongest_line_cm-1": 296, "its_intensity_km_per_mol": 120, "total_intensity_km_per_mol": 658, "highest_polar_longitudinal_frequency_cm-1": 314, "lines": [{"frequency_cm-1": 23, "symmetry": "Ag", "relative_intensity": null, "raman_active": true, "kinetic_energy": "Cs 66%, Cl 27%"}, {"frequency_cm-1": 25, "symmetry": "B1g", "relative_intensity": null, "raman_active": true, "kinetic_energy": "Cl 52%, Cs 30%, Zn 18%"}, {"frequency_cm-1": 28, "symmetry": "B3g", "relative_intensity": null, "raman_active": true, "kinetic_energy": "Cl 73%, Cs 26%", "motion": "turns ZnCl₄ groups"}, {"frequency_cm-1": 29, "symmetry": "B1u (∥ c)", "relative_intensity": 4, "raman_active": false, "kinetic_energy": "Cs 64%, Cl 25%"}, {"frequency_cm-1": 30, "symmetry": "Au", "relative_intensity": null, "raman_active": false, "kinetic_energy": "Cs 59%, Cl 30%"}, {"frequency_cm-1": 31, "symmetry": "B2g", "relative_intensity": null, "raman_active": true, "kinetic_energy": "Cs 79%, Cl 18%"}, {"frequency_cm-1": 32, "symmetry": "B3u (∥ a)", "relative_intensity": 2, "raman_active": false, "kinetic_energy": "Cs 94%"}, {"frequency_cm-1": 32, "symmetry": "B2u (∥ b)", "relative_intensity": 5, "raman_active": false, "kinetic_energy": "Cl 76%, Cs 21%", "motion": "turns ZnCl₄ groups"}, {"frequency_cm-1": 35, "symmetry": "Ag", "relative_intensity": null, "raman_active": true, "kinetic_energy": "Cs 85%"}, {"frequency_cm-1": 39, "symmetry": "B1u (∥ c)", "relative_intensity": 7, "raman_active": false, "kinetic_energy": "Cs 79%"}, {"frequency_cm-1": 39, "symmetry": "Au", "relative_intensity": null, "raman_active": false, "kinetic_energy": "Cs 77%, Cl 23%"}, {"frequency_cm-1": 42, "symmetry": "B1g", "relative_intensity": null, "raman_active": true, "kinetic_energy": "Cs 86%"}, {"frequency_cm-1": 42, "symmetry": "B3g", "relative_intensity": null, "raman_active": true, "kinetic_energy": "Cs 74%, Cl 17%"}, {"frequency_cm-1": 43, "symmetry": "B2g", "relative_intensity": null, "raman_active": true, "kinetic_energy": "Cs 81%"}, {"frequency_cm-1": 49, "symmetry": "Ag", "relative_intensity": null, "raman_active": true, "kinetic_energy": "Cs 44%, Cl 40%, Zn 16%"}, {"frequency_cm-1": 49, "symmetry": "B3g", "relative_intensity": null, "raman_active": true, "kinetic_energy": "Cs 65%, Cl 31%"}, {"frequency_cm-1": 49, "symmetry": "B1g", "relative_intensity": null, "raman_active": true, "kinetic_energy": "Cl 56%, Cs 43%"}, {"frequency_cm-1": 51, "symmetry": "B3u (∥ a)", "relative_intensity": 0, "raman_active": false, "kinetic_energy": "Cs 72%, Cl 22%"}, {"frequency_cm-1": 52, "symmetry": "Au", "relative_intensity": null, "raman_active": false, "kinetic_energy": "Cl 54%, Cs 36%"}, {"frequency_cm-1": 52, "symmetry": "B2u (∥ b)", "relative_intensity": 0, "raman_active": false, "kinetic_energy": "Cs 80%, Cl 20%"}, {"frequency_cm-1": 53, "symmetry": "B2g", "relative_intensity": null, "raman_active": true, "kinetic_energy": "Cs 60%, Zn 21%, Cl 20%"}, {"frequency_cm-1": 53, "symmetry": "Ag", "relative_intensity": null, "raman_active": true, "kinetic_energy": "Cs 92%"}, {"frequency_cm-1": 58, "symmetry": "B3u (∥ a)", "relative_intensity": 5, "raman_active": false, "kinetic_energy": "Cs 89%"}, {"frequency_cm-1": 61, "symmetry": "Au", "relative_intensity": null, "raman_active": false, "kinetic_energy": "Cl 85%", "motion": "turns ZnCl₄ groups"}, {"frequency_cm-1": 62, "symmetry": "B3g", "relative_intensity": null, "raman_active": true, "kinetic_energy": "Cl 52%, Cs 25%, Zn 22%", "motion": "shifts ZnCl₄ groups"}, {"frequency_cm-1": 63, "symmetry": "Ag", "relative_intensity": null, "raman_active": true, "kinetic_energy": "Cl 42%, Cs 40%, Zn 17%"}, {"frequency_cm-1": 64, "symmetry": "B2g", "relative_intensity": null, "raman_active": true, "kinetic_energy": "Cs 76%, Cl 22%"}, {"frequency_cm-1": 68, "symmetry": "B2u (∥ b)", "relative_intensity": 32, "raman_active": false, "kinetic_energy": "Cl 57%, Cs 32%"}, {"frequency_cm-1": 69, "symmetry": "B1u (∥ c)", "relative_intensity": 16, "raman_active": false, "kinetic_energy": "Cl 50%, Cs 45%"}, {"frequency_cm-1": 71, "symmetry": "B1u (∥ c)", "relative_intensity": 3, "raman_active": false, "kinetic_energy": "Cs 78%, Cl 20%"}, {"frequency_cm-1": 74, "symmetry": "B1g", "relative_intensity": null, "raman_active": true, "kinetic_energy": "Cl 52%, Cs 34%"}, {"frequency_cm-1": 75, "symmetry": "B2g", "relative_intensity": null, "raman_active": true, "kinetic_energy": "Cl 48%, Zn 28%, Cs 24%", "motion": "shifts ZnCl₄ groups"}, {"frequency_cm-1": 75, "symmetry": "B3u (∥ a)", "relative_intensity": 4, "raman_active": false, "kinetic_energy": "Cl 45%, Zn 34%, Cs 21%", "motion": "shifts ZnCl₄ groups"}, {"frequency_cm-1": 77, "symmetry": "B3g", "relative_intensity": null, "raman_active": true, "kinetic_energy": "Cl 93%", "motion": "turns ZnCl₄ groups"}, {"frequency_cm-1": 79, "symmetry": "B2g", "relative_intensity": null, "raman_active": true, "kinetic_energy": "Cl 47%, Cs 31%, Zn 22%"}, {"frequency_cm-1": 80, "symmetry": "Au", "relative_intensity": null, "raman_active": false, "kinetic_energy": "Cl 76%", "motion": "turns ZnCl₄ groups"}, {"frequency_cm-1": 82, "symmetry": "B2u (∥ b)", "relative_intensity": 3, "raman_active": false, "kinetic_energy": "Cl 87%", "motion": "turns ZnCl₄ groups"}, {"frequency_cm-1": 83, "symmetry": "B3u (∥ a)", "relative_intensity": 6, "raman_active": false, "kinetic_energy": "Cl 71%", "motion": "turns ZnCl₄ groups"}, {"frequency_cm-1": 83, "symmetry": "B1u (∥ c)", "relative_intensity": 0, "raman_active": false, "kinetic_energy": "Cl 44%, Zn 29%, Cs 27%"}, {"frequency_cm-1": 84, "symmetry": "B1g", "relative_intensity": null, "raman_active": true, "kinetic_energy": "Cl 96%", "motion": "turns ZnCl₄ groups"}, {"frequency_cm-1": 84, "symmetry": "Ag", "relative_intensity": null, "raman_active": true, "kinetic_energy": "Cl 69%, Zn 19%"}, {"frequency_cm-1": 87, "symmetry": "Ag", "relative_intensity": null, "raman_active": true, "kinetic_energy": "Cs 41%, Cl 33%, Zn 25%"}, {"frequency_cm-1": 91, "symmetry": "B3u (∥ a)", "relative_intensity": 12, "raman_active": false, "kinetic_energy": "Cs 37%, Cl 37%, Zn 27%"}, {"frequency_cm-1": 93, "symmetry": "B1u (∥ c)", "relative_intensity": 16, "raman_active": false, "kinetic_energy": "Cl 51%, Cs 40%"}, {"frequency_cm-1": 94, "symmetry": "B2g", "relative_intensity": null, "raman_active": true, "kinetic_energy": "Cl 58%, Cs 36%"}, {"frequency_cm-1": 111, "symmetry": "Au", "relative_intensity": null, "raman_active": false, "kinetic_energy": "Cl 92%", "motion": "bends ZnCl₄ groups"}, {"frequency_cm-1": 113, "symmetry": "B2u (∥ b)", "relative_intensity": 1, "raman_active": false, "kinetic_energy": "Cl 96%", "motion": "bends ZnCl₄ groups"}, {"frequency_cm-1": 115, "symmetry": "B1g", "relative_intensity": null, "raman_active": true, "kinetic_energy": "Cl 95%", "motion": "bends ZnCl₄ groups"}, {"frequency_cm-1": 116, "symmetry": "B3u (∥ a)", "relative_intensity": 3, "raman_active": false, "kinetic_energy": "Cl 90%", "motion": "bends ZnCl₄ groups"}, {"frequency_cm-1": 119, "symmetry": "B3g", "relative_intensity": null, "raman_active": true, "kinetic_energy": "Cl 95%", "motion": "bends ZnCl₄ groups"}, {"frequency_cm-1": 120, "symmetry": "B1u (∥ c)", "relative_intensity": 11, "raman_active": false, "kinetic_energy": "Cl 75%, Zn 22%", "motion": "bends ZnCl₄ groups"}, {"frequency_cm-1": 121, "symmetry": "Ag", "relative_intensity": null, "raman_active": true, "kinetic_energy": "Cl 82%, Cs 17%", "motion": "bends ZnCl₄ groups"}, {"frequency_cm-1": 122, "symmetry": "B2g", "relative_intensity": null, "raman_active": true, "kinetic_energy": "Cl 89%", "motion": "bends ZnCl₄ groups"}, {"frequency_cm-1": 125, "symmetry": "B1u (∥ c)", "relative_intensity": 21, "raman_active": false, "kinetic_energy": "Cl 74%, Zn 22%", "motion": "bends ZnCl₄ groups"}, {"frequency_cm-1": 128, "symmetry": "Ag", "relative_intensity": null, "raman_active": true, "kinetic_energy": "Cl 74%, Zn 24%", "motion": "bends ZnCl₄ groups"}, {"frequency_cm-1": 128, "symmetry": "B2u (∥ b)", "relative_intensity": 37, "raman_active": false, "kinetic_energy": "Cl 68%, Zn 31%", "motion": "bends ZnCl₄ groups"}, {"frequency_cm-1": 130, "symmetry": "B1g", "relative_intensity": null, "raman_active": true, "kinetic_energy": "Cl 71%, Zn 29%", "motion": "bends ZnCl₄ groups"}, {"frequency_cm-1": 130, "symmetry": "Au", "relative_intensity": null, "raman_active": false, "kinetic_energy": "Cl 72%, Zn 25%", "motion": "bends ZnCl₄ groups"}, {"frequency_cm-1": 131, "symmetry": "B2g", "relative_intensity": null, "raman_active": true, "kinetic_energy": "Cl 69%, Zn 26%", "motion": "bends ZnCl₄ groups"}, {"frequency_cm-1": 131, "symmetry": "B3g", "relative_intensity": null, "raman_active": true, "kinetic_energy": "Cl 72%, Zn 27%", "motion": "bends ZnCl₄ groups"}, {"frequency_cm-1": 136, "symmetry": "B3u (∥ a)", "relative_intensity": 19, "raman_active": false, "kinetic_energy": "Cl 79%", "motion": "bends ZnCl₄ groups"}, {"frequency_cm-1": 141, "symmetry": "B3u (∥ a)", "relative_intensity": 42, "raman_active": false, "kinetic_energy": "Cl 76%, Zn 18%", "motion": "bends ZnCl₄ groups"}, {"frequency_cm-1": 144, "symmetry": "B1u (∥ c)", "relative_intensity": 0, "raman_active": false, "kinetic_energy": "Cl 84%", "motion": "bends ZnCl₄ groups"}, {"frequency_cm-1": 144, "symmetry": "Ag", "relative_intensity": null, "raman_active": true, "kinetic_energy": "Cl 81%, Zn 18%", "motion": "bends ZnCl₄ groups"}, {"frequency_cm-1": 149, "symmetry": "B2g", "relative_intensity": null, "raman_active": true, "kinetic_energy": "Cl 87%", "motion": "bends ZnCl₄ groups"}, {"frequency_cm-1": 279, "symmetry": "Ag", "relative_intensity": null, "raman_active": true, "kinetic_energy": "Cl 79%, Zn 21%", "motion": "stretches Zn–Cl"}, {"frequency_cm-1": 282, "symmetry": "B3u (∥ a)", "relative_intensity": 50, "raman_active": false, "kinetic_energy": "Cl 82%, Zn 18%", "motion": "stretches Zn–Cl"}, {"frequency_cm-1": 283, "symmetry": "B2g", "relative_intensity": null, "raman_active": true, "kinetic_energy": "Cl 84%, Zn 15%", "motion": "stretches Zn–Cl"}, {"frequency_cm-1": 284, "symmetry": "B1u (∥ c)", "relative_intensity": 19, "raman_active": false, "kinetic_energy": "Cl 83%, Zn 17%", "motion": "stretches Zn–Cl"}, {"frequency_cm-1": 292, "symmetry": "Ag", "relative_intensity": null, "raman_active": true, "kinetic_energy": "Cl 69%, Zn 30%", "motion": "stretches Zn–Cl antisymmetrically"}, {"frequency_cm-1": 295, "symmetry": "B2g", "relative_intensity": null, "raman_active": true, "kinetic_energy": "Cl 67%, Zn 33%", "motion": "stretches Zn–Cl antisymmetrically"}, {"frequency_cm-1": 296, "symmetry": "B1g", "relative_intensity": null, "raman_active": true, "kinetic_energy": "Cl 66%, Zn 34%", "motion": "stretches Zn–Cl antisymmetrically"}, {"frequency_cm-1": 296, "symmetry": "B2u (∥ b)", "relative_intensity": 100, "raman_active": false, "kinetic_energy": "Cl 66%, Zn 34%", "motion": "stretches Zn–Cl antisymmetrically"}, {"frequency_cm-1": 296, "symmetry": "B1u (∥ c)", "relative_intensity": 76, "raman_active": false, "kinetic_energy": "Cl 68%, Zn 32%", "motion": "stretches Zn–Cl antisymmetrically"}, {"frequency_cm-1": 296, "symmetry": "B3g", "relative_intensity": null, "raman_active": true, "kinetic_energy": "Cl 66%, Zn 34%", "motion": "stretches Zn–Cl antisymmetrically"}, {"frequency_cm-1": 296, "symmetry": "Au", "relative_intensity": null, "raman_active": false, "kinetic_energy": "Cl 66%, Zn 34%", "motion": "stretches Zn–Cl antisymmetrically"}, {"frequency_cm-1": 302, "symmetry": "B3u (∥ a)", "relative_intensity": 49, "raman_active": false, "kinetic_energy": "Cl 81%, Zn 19%", "motion": "stretches Zn–Cl"}, {"frequency_cm-1": 306, "symmetry": "B1u (∥ c)", "relative_intensity": 2, "raman_active": false, "kinetic_energy": "Cl 83%, Zn 17%", "motion": "stretches Zn–Cl"}, {"frequency_cm-1": 306, "symmetry": "Ag", "relative_intensity": null, "raman_active": true, "kinetic_energy": "Cl 84%, Zn 16%", "motion": "stretches Zn–Cl"}, {"frequency_cm-1": 309, "symmetry": "B2g", "relative_intensity": null, "raman_active": true, "kinetic_energy": "Cl 80%, Zn 20%", "motion": "stretches Zn–Cl"}, {"frequency_cm-1": 312, "symmetry": "B3u (∥ a)", "relative_intensity": 0, "raman_active": false, "kinetic_energy": "Cl 71%, Zn 29%", "motion": "stretches Zn–Cl antisymmetrically"}]}, "structure": {"cell": {"a": 9.736, "b": 7.266, "c": 12.682}, "sites": [["Cs", "4c", 0.0255, 0.25, 0.1695], ["Cs", "4c", 0.3592, 0.25, 0.8978], ["Zn", "4c", 0.2613, 0.25, 0.5793], ["Cl", "4c", 0.1891, 0.25, 0.41], ["Cl", "4c", 0.4914, 0.25, 0.6046], ["Cl", "8d", 0.1699, -0.0028, 0.6544]], "relaxed_in": "r²SCAN+rVV10", "starting_structure": "a calculated one from the Materials Project"}, "ground_state": {"method": "r²SCAN+rVV10", "program": "dft", "energy_above_hull_meV_per_atom": 0, "magnetic_order": "none"}, "notes_on_the_results": {"notes": ["The Born charges, as means over directions and each element's atoms, are 1.31 for Cs, 1.81 for Zn and −1.11 for Cl. A line's dipole needn't follow from the mean Born charges, since their principal values run from −1.53 to −0.84 for Cl.", "The remaining notes are on the crystal's structure and ground state.", "Learned potentials relaxed some other structures of this formula and put them higher, and DFT didn't calculate them, so one may still be lower."]}, "run_times": {"this_property": ["r²SCAN+rVV10 finite-difference Γ-point phonons with their ground state (28 atoms, 12 k-points): 2.9 min on 16 vCPUs (AMD EPYC).", "r²SCAN DFPT permittivity and Born charges with their ground state (28 atoms, 12 k-points, further k-points of its own for the field's response): 32 s on 16 vCPUs (AMD EPYC).", "Together these used 55 vCPU-minutes."]}}